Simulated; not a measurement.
{"formula": "CaInAl", "space_group": "P-6m2", "property": "plasma frequency and Fermi velocity", "method": {"name": "r²SCAN", "program": "The DFT code and BoltzTraP2 26.3.1", "known_error": "In our tests on 28 metals, its plasma frequencies missed the measured ones by 13% in the median and were mostly too high, most of all in the magnets Fe and FeSn, at 1.7 and 2.6 times the measured."}, "notes": ["BoltzTraP2 interpolated the bands from 216 irreducible k-points. The sums over the Fermi surface are at 300 K, without spin–orbit coupling. The plasma frequency is Drude's, unscreened. All electrons are taken to have one mean free path λ, which isn't calculated. Correlations that make electrons heavier are left out."], "values": {"plasma_frequency_eV": 5.63, "rms_fermi_velocity_1e5_m_per_s": 8.52, "resistivity_times_mean_free_path_1e-16_ohm_m2": 13.7, "lowest_plasma_frequency_eV": 4.93, "highest_plasma_frequency_eV": 6.82, "resistivity_times_mean_free_path_along_best_axis_1e-16_ohm_m2": 9.87, "resistivity_times_mean_free_path_along_worst_axis_1e-16_ohm_m2": 17.0}, "structure": {"cell": {"a": 4.746, "c": 3.803}, "sites": [["Ca", "1a", 0, 0, 0], ["In", "1d", "1/3", "2/3", 0.5], ["Al", "1f", "2/3", "1/3", 0.5]], "relaxed_in": "r²SCAN", "starting_structure": "a calculated one from the Alexandria database"}, "ground_state": {"method": "r²SCAN", "program": "dft", "energy_above_hull_meV_per_atom": 89, "magnetic_order": "none"}, "notes_on_the_results": {"notes": ["The plasma frequency is 4.93 eV in the ab plane and 6.82 along c, with a root mean square of 5.63. On their own k-mesh, these sums have 0.41 states per eV and atom at the Fermi level.", "The resistivity times λ is 17.0 × 10⁻¹⁶ Ω m² in the ab plane and 9.87 along c, with a harmonic mean of 13.7."]}, "run_times": {"this_property": ["r²SCAN single point with band energies, 3 runs (3 atoms, 810 k-points): from 10 s (bands at 216 k-points) to 12 s (bands at 98 k-points) on 4 vCPUs (Intel Xeon), summing to 32 s.", "BoltzTraP2, band interpolation and Boltzmann transport, 2 runs (3 atoms, 3 bands): 7 s (98 irreducible k-points) and 8 s (216 irreducible k-points) on 4 vCPUs (Intel Xeon).", "Together these used 3.1 vCPU-minutes."]}}